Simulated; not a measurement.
{"material": "amorphous SiO₂/largely crystalline HfO₂ with an oxide layer of 75% Sr and 25% In", "family": "dipole layers between amorphous silica and largely crystalline hafnia", "design": {"dopant": "Sr", "codopant": "In", "share": 25}, "added_cations_1e14_per_cm2": {"In": 1.81, "Sr": 5.44}, "method": "Learned potentials made this structure. NEP89 quenched the two films, and PET-MAD relaxed them, and then, with every mass set to 25 u, melted the middle of the stack at 5000 K, held it at 3200 K for 4.5 ps, cooled it to 1400 K in 9 ps and then to 100 K, and relaxed it. r²SCAN at 500 eV (PAW, Γ point, dipole correction) then relaxed it for up to 12 steps, towards 0.12 eV/Å. Atoms tagged 0 stayed where the potentials put them, and those tagged 2 moved as one body. The undoped stacks' and crystalline oxides' values were calculated beforehand in the DFT code, with the same PAW files. A threshold shift is the vacuum step of a blank, which is the same stack with a layer of HfO₂, less this stack's.", "check_against_measurements": "This method missed its check: for six elements, differences between mean shifts were 0.32 V off, where 0.25 was allowed and predicting no change gives 0.44. That supports a large change's direction, and not its size. The other quantities are unchecked. No measured shift was compared for In. Measured with Sr alone, in other stacks: the most negative of five caps of unknown dose (Kirsch et al., Applied Physics Letters, 2008), whose shifts were 0.25 to 0.6 V in size (Sivasubramani et al., VLSI Symposium 2007).", "limits": "There is no silicon channel, gate metal or fixed charge, and the layer was put at the interface by hand. The potentials have no explicit long-range electrostatics. PET-MAD's energies favour large dipoles more than r²SCAN's do, so it probably exaggerates differences between layers. The slab's free faces can set its gap. The melt's height is fixed by an assumed volume for each oxide, which the added thickness mostly repeats.", "note": "This is one small glass. Its step scatters from glass to glass by 0.6 to 1.2 V, depending on the layer, so only the mean of many is a prediction. A state's shares are as the DFT code divides it among the atoms, and another division would give other shares.", "zero_of_the_shifts": "The blank only adds HfO₂ to HfO₂, which should shift nothing, yet its vacuum step lies 0.26 ± 0.05 V from that of the stack with no layer, for an unknown cause. So the zero of these shifts is unsure by about that much, and those from the blank were mostly more negative than the measured ones.", "threshold_shift_of_all_cells_V": {"mean": -1.067, "standard_error": 0.08, "cells": 127, "mean_from_the_stack_with_no_layer": -0.805}, "r2SCAN": {"vacuum_step_hafnia_less_silica_eV": -0.014, "slab_gap_eV": 2.858, "highest_filled_state_shares": {"O": 0.96, "Si": 0.01, "Hf": 0.01, "Sr": 0.02, "In": 0.0}, "lowest_empty_state_shares": {"O": 0.56, "Si": 0.02, "Hf": 0.06, "Sr": 0.06, "In": 0.3}, "threshold_shift_V": -1.579, "largest_force_left_eV_per_angstrom": 0.094, "dopants": {"In": {"effective_coordination_number": 3.48, "oxygen_bond_angstrom": 2.057, "share_of_its_oxygens_on_Si": 0.17, "share_of_its_oxygens_on_Hf": 0.5}, "Sr": {"effective_coordination_number": 5.34, "oxygen_bond_angstrom": 2.53, "share_of_its_oxygens_on_Si": 0.41, "share_of_its_oxygens_on_Hf": 0.59}}, "Si_O_Si_bridges": 44, "oxygens_on_one_Si": 8, "O_O_bonds": 0}, "structure_from_the_learned_potentials": {"cell_angstrom": [10.5, 10.5, 29.0], "elements": "O O O Si O O Si O O Si Si Si O O Si Si O Si O Si O Si Si Si O O Si O Si O O O Si Si O O Si O O Si O O Si O O O O O O O O O O Si O Si Si O O Si O O O O O O O O Si O O O O O O O Hf Hf Hf Hf Hf Hf O Hf O Hf O O O O Hf O Hf O O O Hf O O Hf O O O O O O Hf Hf O O O O Hf Hf O O O O O O O O O O Hf O O O O O Hf Hf Hf Hf O Hf O Hf O O O O O Hf Sr O In In Sr O O O Sr Sr Sr O O O O O Sr", "tags": "10010000100000111011110111110010001010000100001011110011000110000111010121122221211111121222112222112211111121212121211121222121221122221212122111111111111111111", "positions_angstrom": [[8.732, 10.216, 14.267], [1.394, 6.51, 7.428], [8.62, 4.161, 5.171], [0.556, 6.114, 10.945], [8.257, 10.079, 8.711], [5.277, 7.773, 5.643], [3.845, 8.242, 6.211], [9.301, 0.424, 6.609], [4.944, 8.374, 10.142], [4.896, 7.31, 8.921], [1.675, 0.043, 8.796], [8.517, 4.153, 8.299], [9.757, 8.275, 7.342], [2.667, 0.768, 7.759], [8.279, 10.04, 10.371], [6.856, 2.192, 11.058], [5.591, 2.37, 12.071], [6.628, 7.547, 6.497], [4.38, 5.891, 9.542], [2.465, 0.165, 11.962], [6.489, 2.688, 9.558], [7.282, 7.51, 12.163], [4.367, 3.67, 6.214], [4.446, 8.235, 11.692], [9.622, 10.5, 11.075], [9.894, 5.027, 11.413], [8.307, 4.82, 11.151], [0.852, 6.818, 12.376], [2.022, 5.938, 6.046], [6.277, 7.185, 8.063], [8.2, 7.517, 13.432], [3.202, 4.806, 6.079], [3.911, 0.792, 6.749], [8.727, 9.536, 7.26], [4.041, 2.161, 9.915], [3.847, 7.892, 7.815], [8.401, 0.784, 15.47], [3.892, 2.138, 5.791], [4.679, 3.568, 7.803], [0.535, 7.675, 8.149], [0.061, 2.708, 6.34], [7.258, 5.916, 11.696], [7.195, 4.681, 5.841], [7.486, 8.92, 6.429], [1.434, 8.998, 8.393], [0.747, 5.16, 5.329], [6.371, 6.185, 16.27], [3.81, 9.864, 5.968], [0.124, 7.094, 9.687], [8.023, 3.239, 11.595], [5.774, 7.988, 12.58], [3.647, 9.536, 12.189], [7.202, 4.192, 7.379], [10.064, 4.243, 5.99], [7.863, 8.526, 10.976], [3.438, 5.568, 10.832], [5.148, 2.332, 8.731], [7.341, 6.294, 5.78], [0.371, 0.977, 8.595], [4.09, 2.623, 11.463], [2.1, 0.078, 10.368], [2.702, 7.331, 5.456], [9.688, 4.899, 7.442], [8.979, 2.593, 8.415], [5.714, 4.137, 5.363], [1.888, 5.341, 10.429], [3.86, 4.217, 11.615], [8.156, 4.978, 9.581], [9.943, 1.676, 7.464], [3.575, 6.86, 11.807], [5.21, 1.019, 7.745], [1.307, 10.486, 13.042], [10.014, 0.985, 23.829], [10.08, 9.835, 20.151], [6.992, 0.336, 16.272], [1.264, 3.378, 21.813], [3.017, 4.796, 22.294], [1.264, 2.133, 23.401], [8.27, 7.378, 23.404], [8.304, 3.262, 19.66], [6.516, 4.797, 22.294], [8.381, 8.479, 19.774], [4.762, 9.836, 18.116], [6.374, 5.68, 18.304], [3.053, 2.043, 19.72], [6.619, 0.552, 18.434], [2.967, 1.3, 16.274], [8.276, 8.627, 21.822], [8.063, 4.635, 18.122], [1.266, 5.906, 22.014], [10.017, 10.042, 22.307], [1.268, 8.627, 21.821], [1.208, 3.229, 19.684], [10.096, 4.512, 20.066], [10.02, 8.674, 23.784], [3.016, 8.676, 23.777], [8.266, 2.131, 23.399], [3.014, 3.428, 23.769], [1.651, 7.218, 18.004], [2.096, 3.163, 16.317], [10.015, 3.427, 23.774], [4.765, 0.657, 22.01], [3.034, 7.305, 20.152], [0.91, 4.051, 14.99], [6.478, 4.557, 20.163], [2.81, 7.052, 15.017], [4.851, 3.101, 19.706], [10.014, 0.664, 18.392], [4.768, 5.91, 22.006], [9.955, 7.377, 19.433], [6.513, 3.427, 23.765], [2.939, 4.53, 20.231], [3.014, 10.044, 22.303], [4.734, 8.498, 19.63], [3.021, 6.233, 23.822], [9.803, 0.615, 16.348], [8.268, 0.654, 22.015], [4.682, 4.551, 18.273], [1.34, 9.927, 18.137], [3.067, 9.81, 20.072], [3.015, 0.987, 23.825], [4.534, 7.053, 18.024], [1.263, 0.655, 22.016], [4.763, 3.384, 21.811], [6.515, 10.045, 22.303], [6.471, 9.779, 20.137], [6.517, 6.234, 23.822], [3.769, 4.084, 15.717], [8.271, 3.378, 21.813], [8.268, 5.907, 22.01], [1.28, 8.458, 19.621], [3.139, 0.664, 18.261], [4.764, 2.133, 23.395], [4.769, 7.38, 23.401], [10.016, 6.232, 23.827], [10.017, 4.793, 22.299], [10.048, 2.024, 19.931], [1.267, 7.379, 23.405], [6.558, 2.011, 19.964], [6.518, 8.676, 23.774], [10.317, 7.296, 15.464], [4.767, 8.632, 21.818], [6.513, 0.987, 23.823], [3.02, 5.907, 18.728], [7.867, 8.25, 15.607], [6.727, 7.331, 19.372], [1.071, 6.042, 14.377], [4.391, 6.102, 15.807], [9.795, 1.719, 12.979], [7.171, 0.627, 10.959], [8.331, 9.658, 18.195], [3.056, 1.69, 12.262], [5.569, 2.293, 15.55], [10.163, 5.801, 17.617], [10.052, 8.842, 12.745], [1.138, 2.026, 17.953], [8.089, 2.204, 14.776], [1.716, 4.447, 17.912], [5.006, 1.843, 17.991], [8.267, 1.804, 18.195], [1.458, 9.072, 15.867]]}, "structure_after_r2SCAN": {"cell_angstrom": [10.5, 10.5, 29.0], "elements": "O O O Si O O Si O O Si Si Si O O Si Si O Si O Si O Si Si Si O O Si O Si O O O Si Si O O Si O O Si O O Si O O O O O O O O O O Si O Si Si O O Si O O O O O O O O Si O O O O O O O Hf Hf Hf Hf Hf Hf O Hf O Hf O O O O Hf O Hf O O O Hf O O Hf O O O O O O Hf Hf O O O O Hf Hf O O O O O O O O O O Hf O O O O O Hf Hf Hf Hf O Hf O Hf O O O O O Hf Sr O In In Sr O O O Sr Sr Sr O O O O O Sr", "tags": "10010000100000111011110111110010001010000100001011110011000110000111010121122221211111121222112222112211111121212121211121222121221122221212122111111111111111111", "positions_angstrom": [[9.255, 10.775, 14.065], [1.394, 6.51, 7.428], [8.62, 4.161, 5.171], [0.634, 6.135, 10.863], [8.257, 10.079, 8.711], [5.277, 7.773, 5.643], [3.845, 8.242, 6.211], [9.301, 0.424, 6.609], [4.998, 8.365, 10.132], [4.896, 7.31, 8.921], [1.675, 0.043, 8.796], [8.517, 4.153, 8.299], [9.757, 8.275, 7.342], [2.667, 0.768, 7.759], [8.374, 10.05, 10.358], [6.958, 2.214, 11.017], [5.699, 2.419, 12.04], [6.628, 7.547, 6.497], [4.432, 5.883, 9.532], [2.662, 0.191, 11.898], [6.519, 2.654, 9.518], [7.444, 7.632, 12.228], [4.367, 3.67, 6.214], [4.551, 8.226, 11.692], [9.777, 10.482, 10.937], [10.053, 4.972, 11.306], [8.444, 4.863, 11.149], [0.943, 6.979, 12.176], [2.022, 5.938, 6.046], [6.277, 7.185, 8.063], [8.255, 7.968, 13.513], [3.202, 4.806, 6.079], [3.911, 0.792, 6.749], [8.727, 9.536, 7.26], [4.068, 2.211, 9.923], [3.847, 7.892, 7.815], [9.121, 1.519, 15.136], [3.892, 2.138, 5.791], [4.679, 3.568, 7.803], [0.535, 7.675, 8.149], [0.061, 2.708, 6.34], [7.58, 6.014, 11.856], [7.195, 4.681, 5.841], [7.486, 8.92, 6.429], [1.434, 8.998, 8.393], [0.747, 5.16, 5.329], [7.1, 6.908, 15.853], [3.81, 9.864, 5.968], [0.105, 7.057, 9.616], [8.107, 3.28, 11.503], [5.856, 7.886, 12.578], [3.882, 9.622, 12.114], [7.202, 4.192, 7.379], [10.064, 4.243, 5.99], [7.908, 8.562, 10.941], [3.491, 5.584, 10.818], [5.148, 2.332, 8.731], [7.341, 6.294, 5.78], [0.371, 0.977, 8.595], [4.191, 2.682, 11.464], [2.191, 0.095, 10.336], [2.702, 7.331, 5.456], [9.688, 4.899, 7.442], [8.979, 2.593, 8.415], [5.714, 4.137, 5.363], [1.966, 5.348, 10.363], [3.947, 4.266, 11.627], [8.163, 5.004, 9.583], [9.943, 1.676, 7.464], [3.609, 6.89, 11.785], [5.21, 1.019, 7.745], [1.562, 10.492, 13.013], [10.89, 1.922, 23.402], [10.958, 10.763, 19.724], [7.728, 1.187, 15.991], [2.141, 4.315, 21.386], [3.893, 5.732, 21.867], [2.14, 3.07, 22.974], [9.146, 8.314, 22.977], [9.169, 4.164, 19.239], [7.393, 5.733, 21.866], [9.274, 9.387, 19.365], [5.627, 10.709, 17.705], [7.196, 6.524, 17.875], [3.887, 2.946, 19.303], [7.464, 1.474, 18.094], [3.843, 2.125, 15.853], [9.152, 9.564, 21.394], [8.901, 5.497, 17.688], [2.142, 6.843, 21.587], [10.893, 10.978, 21.88], [2.144, 9.564, 21.394], [2.073, 4.135, 19.264], [10.967, 5.433, 19.627], [10.896, 9.61, 23.356], [3.892, 9.612, 23.35], [9.142, 3.067, 22.972], [3.89, 4.365, 23.342], [2.501, 8.122, 17.568], [2.919, 3.962, 15.925], [10.891, 4.363, 23.347], [5.641, 1.594, 21.583], [3.879, 8.213, 19.734], [1.68, 4.708, 14.617], [7.306, 5.496, 19.73], [3.536, 7.749, 14.597], [5.673, 4.019, 19.293], [10.872, 1.555, 17.966], [5.644, 6.847, 21.579], [10.852, 8.289, 19.05], [7.39, 4.364, 23.338], [3.809, 5.45, 19.797], [3.89, 10.98, 21.876], [5.6, 9.391, 19.216], [3.897, 7.17, 23.395], [10.579, 1.451, 15.909], [9.144, 1.59, 21.588], [5.492, 5.409, 17.813], [2.191, 10.807, 17.704], [3.94, 10.72, 19.639], [3.892, 1.924, 23.398], [5.434, 7.946, 17.692], [2.14, 1.592, 21.589], [5.639, 4.32, 21.383], [7.391, 10.981, 21.875], [7.348, 10.662, 19.73], [7.394, 7.17, 23.394], [4.577, 4.837, 15.189], [9.148, 4.315, 21.386], [9.144, 6.843, 21.583], [2.149, 9.364, 19.203], [3.99, 1.531, 17.865], [5.64, 3.07, 22.968], [5.645, 8.316, 22.973], [10.892, 7.168, 23.399], [10.893, 5.73, 21.871], [10.91, 2.94, 19.498], [2.144, 8.315, 22.978], [7.41, 2.949, 19.577], [7.395, 9.612, 23.347], [11.02, 8.021, 15.071], [5.643, 9.569, 21.391], [7.389, 1.924, 23.396], [3.876, 6.825, 18.289], [8.357, 9.095, 15.626], [7.71, 8.255, 18.755], [1.793, 6.685, 14.112], [5.213, 6.808, 15.192], [10.268, 1.944, 12.502], [7.31, 0.661, 10.981], [9.211, 10.558, 17.782], [3.143, 1.744, 12.222], [6.272, 3.019, 15.143], [10.991, 6.672, 17.278], [10.241, 8.98, 12.774], [1.996, 2.883, 17.538], [8.814, 2.843, 14.276], [2.582, 5.324, 17.472], [5.839, 2.717, 17.622], [9.118, 2.691, 17.797], [2.157, 9.817, 15.459]]}, "run_times": ["melt and quench of 2 cells with the learned potential PET-MAD, 64 runs (161 atoms): 3,834 to 8,552 s each on 4 vCPUs (AMD EPYC).", "r²SCAN relaxation, 128 runs (161 atoms): 103 to 1,333 s each on 16 vCPUs (AMD EPYC, Intel Xeon).", "HSE06 single point, 4 runs (161 atoms): 414 to 574 s each on 16 vCPUs (AMD EPYC)."]}